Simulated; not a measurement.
{"formula": "InGa2I3", "space_group": "I4/mmm", "property": "effective masses", "method": {"name": "r²SCAN+rVV10 without spin–orbit coupling or phonons, as the bare bands' conductivity masses, averaged over each edge's carriers at 300 K", "program": "The DFT code and BoltzTraP2 26.3.1", "known_error": "In our tests against HSE06 with spin–orbit coupling, r²SCAN's mean masses were 8% off for the electrons of 12 semiconductors and 13% off for the holes of nine, which were mostly too light."}, "notes": ["A carrier's mass is the harmonic mean over directions.", "The distance to the next band is the least at one k-point, among the states within 0.1 eV of the edge.", "Spin–orbit coupling on its heavy atoms can change the masses markedly.", "Coordinates of k are in the reciprocal axes of the conventional cell.", "The remaining notes are on the crystal's structure and ground state.", "The gap of a halide in r²SCAN+rVV10 is typically 25 to 35% too narrow, by our tests."], "values": {"electron_mass_mₑ": 0.32, "electron_masses_by_direction_mₑ": {"in the ab plane": 0.32, "along c": 0.33}, "electron_density_of_states_mass_mₑ": 0.76, "effective_density_of_conduction_states_at_300_K_per_cm3": 1.7e+19, "conduction_bottom_at": "zone-boundary point k = (0.5, 0, 0.5)", "distance_to_the_next_conduction_band_eV": 0.26, "hole_mass_mₑ": 0.26, "hole_masses_by_direction_mₑ": {"in the ab plane": 0.21, "along c": 0.53}, "hole_density_of_states_mass_mₑ": 0.66, "effective_density_of_valence_states_at_300_K_per_cm3": 1.4e+19, "valence_top_at": "zone-boundary point k = (0.5, 0, 0.5)", "distance_to_the_next_valence_band_eV": 0.75}, "structure": {"cell": {"a": 4.7, "c": 19.891}, "sites": [["In", "2a", 0, 0, 0], ["Ga", "4e", 0, 0, 0.3316], ["I", "2b", 0, 0, 0.5], ["I", "4e", 0, 0, 0.1724]], "relaxed_in": "r²SCAN+rVV10", "starting_structure": "a calculated one from the Alexandria database"}, "ground_state": {"method": "r²SCAN+rVV10", "program": "dft", "energy_above_hull_meV_per_atom": 127, "magnetic_order": "none"}, "run_times": {"this_property": ["r²SCAN+rVV10 single point with band energies, 2 runs (6 atoms, 75 k-points): 8 s (bands at 84 k-points) and 12 s (bands at 30 k-points) on 4 vCPUs.", "r²SCAN+rVV10 single point with band energies, 4 runs (6 atoms, 75 k-points): from 7 s (bands at 320 k-points) to 11 s (bands at 244 k-points) on 16 vCPUs, summing to 36 s.", "BoltzTraP2, band interpolation and Boltzmann transport (6 atoms, 3 bands, 512 irreducible k-points): 11 s on 4 vCPUs (AMD EPYC).", "Together these used 12 vCPU-minutes."]}}